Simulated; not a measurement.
{"formula": "Pd3Cu2Au3", "space_group": "Immm", "property": "optical response and colour of a metal", "method": {"name": "r²SCAN", "program": "dft", "known_error": "In our tests on 21 metals, its reflectance near 633 nm missed the measured one by 4 percentage points in the median, but by 19 to 28 in copper, TiN and AuAl₂, and in an earlier test by 38 in VN."}, "notes": ["The spectrum is that of independent particles, without local fields or spin–orbit coupling. The free electrons' damping isn't calculated, but taken as 0.1 eV. The transitions between bands are smeared by 0.1 eV, and their lifetimes, which would smooth peaks and dips, are left out.", "A reflectance is a flat surface's at normal incidence, and the colour is that of its mirror reflection in daylight. They and ε are means over polarisations. The film is free-standing and has that mean ε, and the sunlight is AM1.5G. The sphere is far smaller than the wavelength, and a value for a range is a mean over photon energy.", "r²SCAN puts the filled d bands of Cu and Au too high, so any transitions from them begin too low, in a true metal by some tenths of an eV.", "The lowest plasmon is taken as the first energy at which ε₁ rises through zero with an ε₂ under 2, or under 5 if that zero is sharp."], "structure": {"cell": {"a": 3.933, "b": 4.04, "c": 15.104}, "sites": [["Pd", "2a", 0, 0, 0], ["Pd", "4j", 0.5, 0, 0.364], ["Cu", "4i", 0, 0, 0.2506], ["Au", "2c", 0.5, 0.5, 0], ["Au", "4j", 0.5, 0, 0.1358]], "relaxed_in": "r²SCAN", "starting_structure": "a calculated one from the Open Quantum Materials Database"}, "values": {"unscreened_plasma_energy_of_free_electrons_eV": 5.55, "least_unscreened_plasma_energy_over_polarisations_eV": 4.96, "polarisation_of_plasmon_and_onset": "along a", "lowest_plasmon_eV": null, "interband_onset_eV": null, "reflectance_percent": {"450 nm": 54, "550 nm": 58, "633 nm": 62, "650 nm": 62}, "permittivity_at_633_nm": {"ε1": -7.9, "ε2": 16}, "interband_ε2": {"0.5 eV": 37, "0.75 eV": 63, "1 eV": 35, "1.25 eV": 25, "1.5 eV": 21, "2 eV": 15, "3 eV": 10, "5 eV": 5.1}, "plasmonic_quality_−ε1/ε2_at_633_nm": 0.49, "colour_CIELAB": {"L*": 81, "a*": 1, "b*": 5, "C*": 5}, "sunlight_absorbed_by_an_opaque_piece_percent": 34, "daylight_through_a_10_nm_film_percent": 29, "width_of_hyperbolic_range_eV": 0.0, "absorption_of_a_small_sphere_in_water_um2_per_um3": {"400 to 700 nm": 20, "700 to 1350 nm": 4.7}, "mean_interband_ε2_from_800_to_2500_nm": 37}, "ground_state": {"method": "r²SCAN", "program": "dft", "energy_above_hull_meV_per_atom": 0, "magnetic_order": "none"}, "notes_on_the_results": {"notes": ["The free electrons' plasma energy is 5.55 eV (6.1 along a, 5.0 along b and 5.5 along c). The plasmon is given for light polarised along a, where the crystal conducts best. That polarisation's ε₁ first rises through zero at 5.90 eV, but with an ε₂ of 4.2 that is too damped to count as a plasmon. With such a loss a zero counts only if its width is under a fifth of its energy, and this one's width is more than that energy. That polarisation has no plasmon up to 24 eV.", "Up to 8 eV, the mean ε₂ of the transitions between bands has a local peak of 63 at 0.8 eV. For light polarised along a, the ε₂ of the transitions between bands is already over 1 at 0.3 eV, the lowest energy that is looked at, so no onset is given.", "At 633 nm, depending on the polarisation, it reflects 61% along a, 63% along b and 61% along c, a contrast of 2 points.", "The absorption of a small sphere of it in water has no strong, clear peak between 0.5 and 5 eV, but rises to 85 μm² per μm³ by 5 eV. The sphere's plasmon needs ε₁ near −3.5 and a small ε₂.", "From 5.91 eV to 7.16 eV, ε₁ is negative for one polarisation and positive for another. But to count as hyperbolic it has to be larger in size than ε₂ in both, and no such range is 0.05 eV wide. Within that stretch it comes nearest at 6.11 eV, where ε is 0.21 + 4.2i along a, 0.04 + 4.2i along b and −0.22 + 4.2i along c."]}, "run_times": {"this_property": ["r²SCAN single point with independent-particle optics (8 atoms, 512 k-points, 127 bands, k·p interpolation between the k-points): 3.1 min on 4 vCPUs (AMD EPYC)."]}}